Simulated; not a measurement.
{"formula": "MgMnP2O7", "space_group": "P-1", "property": "altermagnetism and spin splitting", "method": {"name": "r²SCAN+U (U = 1.7 eV on Mn)", "program": "dft", "known_error": "Its classing of a given order agreed with a second analysis for all 137 antiferromagnets in our tests, so it is as sure as the calculated order and structure."}, "notes": ["The remaining notes are on the crystal's structure and ground state.", "In our tests on oxides of divalent Mn or Ni, the gap in r²SCAN with a U was mostly too narrow, by up to 1.8 eV.", "r²SCAN+U can choose the wrong magnetic order, or give one to a crystal that really has none."], "structure": {"cell": {"a": 5.323, "b": 6.516, "c": 7.435, "alpha": 80.29, "beta": 84.72, "gamma": 72.49}, "sites": [["Mg", "2i", 0.1727, 0.3465, 0.3547], ["Mn", "2i", 0.2008, 0.8425, 0.8442], ["P", "2i", 0.2791, 0.8101, 0.3884], ["P", "2i", 0.2926, 0.3149, 0.9172], ["O", "2i", 0.1101, 0.6543, 0.4233], ["O", "2i", 0.1184, 0.0468, 0.3359], ["O", "2i", 0.1382, 0.5378, 0.8248], ["O", "2i", 0.1437, 0.147, 0.9279], ["O", "2i", 0.3948, 0.3182, 0.102], ["O", "2i", 0.4411, 0.7571, 0.2011], ["O", "2i", 0.4634, 0.779, 0.54]], "relaxed_in": "r²SCAN+U (U = 1.7 eV on Mn)", "starting_structure": "a calculated one from the Materials Project"}, "values": {"is_altermagnet": false, "largest_spin_moment_within_a_sphere_μB": 4.22}, "ground_state": {"method": "r²SCAN+U", "program": "dft", "energy_above_hull_meV_per_atom": 0, "magnetic_order": "antiferromagnetic"}, "notes_on_the_results": {"notes": ["In the calculated order, spins are parallel out to 4.97 Å, and opposed in all of the Mn–Mn pairs at 5.16 Å and in all at 5.32 Å. The real crystal's pattern can be another.", "It isn't an altermagnet, since a translation takes one spin's atoms to the other's, which makes the two spins' bands the same at every k-point. None of the orders that were searched is one."]}}